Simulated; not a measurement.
{"formula": "Ba3Ga2N4", "space_group": "Pnna", "property": "relaxed structure and formation energy", "method": {"name": "r²SCAN", "program": "dft", "known_error": "On compounds other than oxides and halides in our tests, it missed measured formation enthalpies by 0.06 eV per atom and volumes by 1.6% on average. Its competing phases and elements may have used one too. Put on one zero, their energies agreed within 0.13 meV per atom in nine of ten, but about one magnetic run in fifty ended in another state."}, "notes": ["A learned potential took the relaxation's first steps, and DFT finished it. No distortion of lower symmetry was looked for, except any that an order of spins or orbitals brings, so the crystal may be unstable against one.", "The hull is built from a list of measured and predicted phases of these elements, in the same method. Most of those were relaxed by a learned potential and then loosely by DFT, which in a few left the potential's cell as it was.", "A label such as Ba1 counts that element's sites, in the structure's order.", "The formation energy is relative to bcc Ba, α-Ga and N₂ molecules.", "The gap in r²SCAN is typically 20 to 30% too narrow, by our tests."], "values": {"formation_energy_eV_per_atom": -0.719, "energy_above_hull_meV_per_atom": 0, "cohesive_energy_eV_per_atom": 4.16, "band_gap_eV": 2.03, "gap_is_direct": false, "least_direct_gap_eV": 2.15, "density_g_per_cm3": 6.16, "volume_Å3_per_atom": 18.21, "magnetic_order": "none", "dimensions_of_bonding": 3, "is_polar": false, "nearest_neighbours_Å": {"Ga–N": 1.97, "Ba–N": 2.62}, "neighbours": {"Ba1": "6 N (2 at 2.80, 2 at 2.89 and 2 at 3.07 Å)", "Ba2": "6 N (4 at 2.62 to 2.90 and 2 at 3.26 to 3.37 Å) and 2 Ga at 3.33 and 3.37 Å [1 more N at 3.80 Å]", "Ga1": "4 N (2 at 1.97 and 2 at 2.00 Å) and 2 Ga at 2.68 Å [GaN₄ tetrahedron, angles 96 to 121°]", "Ga2": "4 N (2 at 2.00 and 2 at 2.04 Å) and 2 Ga at 2.68 Å [GaN₄, with angles of 94, 107, 117 and 128°]", "N1": "2 Ga at 2.00 Å (84° apart) and 4 Ba at 2.73 to 3.07 Å", "N2": "2 Ga at 1.97 and 2.04 Å (84° apart) and 5 Ba (3 at 2.62 to 2.89 and 2 at 3.26 to 3.37 Å)"}, "shortest_distances_of_other_pairs_Å": {"Ba–Ga": 3.26, "Ba–Ba": 3.56}, "lowest_mixture_of_other_formulas": [{"formula": "Ba3Ga3N5", "space_group": "C2/c", "share_of_atoms": 0.611, "formation_energy_eV_per_atom": -0.699, "structure_is_from": "the Materials Project"}, {"formula": "Ba3GaN3", "space_group": "P6_3/m", "share_of_atoms": 0.389, "formation_energy_eV_per_atom": -0.697, "structure_is_from": "the Materials Project"}], "energy_above_that_mixture_meV_per_atom": -21}, "measured": ["Measured at an unlisted temperature: a = 6.201 Å, b = 10.511 Å and c = 10.070 Å (Acta Crystallographica C 52, 760, 1996; COD 1005032). The relaxed volume is 0.1% smaller. In the measured cell, the relaxed fractional coordinates put every atom within 0.03 Å of its measured place.", "Measured: density 6.148 g/cm³ (orthorhombic, calculated from X-ray cell).", "Measured: volume 18.23 Å³/atom (diffraction)."], "structure": {"cell": {"a": 6.209, "b": 10.491, "c": 10.063}, "sites": [["Ba", "4c", 0.25, 0, 0.094], ["Ba", "8e", 0.1103, 0.1557, 0.413], ["Ga", "4c", 0.25, 0, 0.7701], ["Ga", "4d", 0.6638, 0.25, 0.25], ["N", "8e", 0.0217, 0.0963, 0.6716], ["N", "8e", 0.1406, 0.647, 0.6282]], "relaxed_in": "r²SCAN", "before_relaxation": {"source": "a measured one from the Crystallography Open Database", "space_group": "Pnna", "cell": {"a": 6.201, "b": 10.511, "c": 10.07}, "sites": [["Ba", "4c", 0.25, 0, 0.0948], ["Ba", "8e", 0.111, 0.1559, 0.4133], ["Ga", "4c", 0.25, 0, 0.7704], ["Ga", "4d", 0.6636, 0.25, 0.25], ["N", "8e", 0.0176, 0.0955, 0.6706], ["N", "8e", 0.1388, 0.6467, 0.6281]]}}, "notes_on_the_results": {"notes": ["Through its 6 N, Ba1 shares faces with 2 Ba, edges with 4 Ba and 3 Ga, and corners with 8 Ba (Ba–N–Ba 117 to 157°) and 6 Ga. Through its 6 N, Ba2 shares a face with 1 Ba, edges with 6 Ba and 3 Ga, and corners with 6 Ba (Ba–N–Ba 117 to 157°) and 6 Ga. Through its 4 N, Ga1 shares edges with 5 Ba and 2 Ga, and corners with 8 Ba. Through its 4 N, Ga2 shares edges with 4 Ba and 2 Ga, and corners with 10 Ba.", "Learned potentials relaxed some other structures of this formula and put them higher, and DFT didn't calculate them. The nearest is in space group C2/c, and is estimated to lie about 60 meV per atom higher.", "The relaxed crystal is itself among the listed phases, one from the Materials Project, and the Materials Project or the COD lists a sample in its space group.", "No moments survive from a start with parallel spins.", "The band gap is indirect, from the zone-boundary point k = (0, 0.5, 0.5) to Γ. The least direct gap lies at Γ. Here k is in the reciprocal axes of the conventional cell."]}, "run_times": {"relaxation_and_ground_state": ["The learned potential PET-MAD, first guess at the structure, which DFT may not use (36 atoms): 12 s on 4 vCPUs (AMD EPYC).", "r²SCAN single point, 2 runs (36 atoms): 13 s (60 k-points) and 16 s (16 k-points, spin-polarised) on 16 vCPUs (AMD EPYC).", "r²SCAN relaxation (36 atoms, 16 k-points, 4 steps): 12 s on 16 vCPUs (AMD EPYC).", "r²SCAN single point with band energies, 2 runs (36 atoms, 16 k-points): 12 s (bands at 15 k-points) and 27 s (bands at 55 k-points) on 16 vCPUs (AMD EPYC).", "Together these used 22 vCPU-minutes."]}}